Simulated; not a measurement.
{"formula": "C14H14N2NiO5S2", "space_group": "P-1", "property": "band gap and magnetic moments under pressure", "method": {"name": "r²SCAN+rVV10, from cells of slightly less and more volume with the shape and atoms relaxed, at 0 K", "program": "dft", "known_error": "In our tests of r²SCAN on nine mostly stiff crystals without moments, the gap's dE/d ln V was on average 1.0 eV from the measured one and its dE/dP 7 meV per GPa, though a soft crystal's error per GPa can be many times that, and those tests say nothing of a magnet's slopes."}, "notes": ["Its molecules, chains or layers are only weakly bound to one another, so the modulus, and any slope per GPa, is rough.", "The remaining notes are on the crystal's structure and ground state.", "Without a U, the gap in r²SCAN+rVV10 of a compound with moments on an open d shell can be several times too narrow.", "r²SCAN+rVV10 can choose the wrong magnetic order, or give one to a crystal that really has none."], "caution": "Some of these results are doubtful; see the notes after them.", "structure": {"cell": {"a": 8.06, "b": 10.137, "c": 10.72, "alpha": 67.05, "beta": 70.96, "gamma": 86.67}, "sites": [["N", "2i", 0.1166, 0.1223, 0.1663], ["N", "2i", 0.1347, 0.5484, 0.7286], ["H", "2i", 0.0817, 0.5086, 0.308], ["H", "2i", 0.0548, 0.3048, 0.6106], ["H", "2i", 0.12, 1.0008, 0.3714], ["H", "2i", 0.123, 0.2234, 0.9566], ["H", "2i", 0.1613, 0.0873, 0.6064], ["H", "2i", 0.1864, 0.521, 0.0343], ["H", "2i", 0.2649, 0.8018, 0.3146], ["H", "2i", 0.2615, 0.0331, 0.8806], ["H", "2i", 0.2687, 0.4241, 0.1533], ["H", "2i", 0.3478, 0.0677, 0.4773], ["H", "2i", 0.3697, 0.5856, 0.7548], ["H", "2i", 0.474, 0.9154, 0.8048], ["H", "2i", 0.4821, 0.2649, 0.1615], ["H", "2i", 0.5266, 0.409, 0.6728], ["Ni", "2i", 0.0068, 0.7111, 0.7828], ["C", "2i", 0.0528, 0.4691, 0.6876], ["C", "2i", 0.1309, 0.364, 0.641], ["C", "2i", 0.1558, 0.0047, 0.2634], ["C", "2i", 0.156, 0.1276, 0.0328], ["C", "2i", 0.2198, 0.256, 0.3936], ["C", "2i", 0.2359, 0.8928, 0.231], ["C", "2i", 0.2338, 0.0195, 0.991], ["C", "2i", 0.2597, 0.7758, 0.8356], ["C", "2i", 0.2784, 0.8989, 0.091], ["C", "2i", 0.2755, 0.1469, 0.5154], ["C", "2i", 0.3013, 0.5217, 0.7238], ["C", "2i", 0.3056, 0.3381, 0.6341], ["C", "2i", 0.3906, 0.4202, 0.6774], ["C", "2i", 0.4184, 0.8047, 0.87], ["O", "2i", 0.072, 0.221, 0.3923], ["O", "2i", 0.1357, 0.6835, 0.9314], ["O", "2i", 0.2161, 0.4226, 0.0822], ["O", "2i", 0.2577, 0.8384, 0.7098], ["O", "2i", 0.3206, 0.3645, 0.3041], ["S", "2i", 0.3878, 0.7578, 0.0561], ["S", "2i", 0.4257, 0.2145, 0.5727]], "relaxed_in": "r²SCAN+rVV10", "starting_structure": "a measured one from the Crystallography Open Database"}, "values": {"gap_slope_with_pressure_meV_per_GPa": -47.3, "gap_slope_with_log_volume_eV": 0.66, "least_direct_gap_slope_with_log_volume_eV": 0.56, "log_moment_slope_with_log_volume": 0.01, "hydrostatic_bulk_modulus_GPa": 13.9}, "ground_state": {"method": "r²SCAN+rVV10", "program": "dft", "energy_above_hull_meV_per_atom": 205, "band_gap_eV": 2.92, "magnetic_order": "antiferromagnetic", "kind_of_order_is_decided_in_this_method": false}, "notes_on_the_results": {"notes": ["With 2% less and more volume (steps of 0.02 in ln V), and the shape and atoms relaxed, in the same magnetic order, the pressure changes by +0.30 and −0.25 GPa, which is a bulk modulus of 13.9 GPa. Each 1% of volume changes a by 0.43%, b by 0.22% and c by 0.10%, and the angles too.", "The r²SCAN+rVV10 gap changes by −14 meV when squeezed and by +12 meV when stretched, so dE/d ln V is 0.66 eV and dE/dP is −47.3 meV per GPa.", "The least direct gap changes by −12 meV when squeezed and by +10 meV when stretched, so its dE/d ln V is 0.56 eV and its dE/dP is −39.9 meV per GPa.", "The integral of the spin density's size, which is 0.06 μB per atom, changes by −0.01% when squeezed and by +0.01% when stretched, so d ln m/d ln V is 0.01.", "A slope of under 1 eV in the volume is within the method's error, so even its sign is unsure.", "The remaining notes are on the crystal's structure and ground state.", "The magnetic order is undecided, since the lowest states are too close to rank with confidence."]}, "run_times": {"this_property": ["r²SCAN+rVV10 relaxation in a fixed cell, 11 runs (76 atoms, 60 k-points, spin-polarised): from 2.5 min (2 steps) to 11 min (8 steps) on 16 vCPUs, summing to 64 min.", "r²SCAN+rVV10 single point with band energies, 3 runs (76 atoms, 60 k-points, bands at 68 k-points, spin-polarised): 2.2 to 2.3 min each on 16 vCPUs (AMD EPYC), summing to 6.8 min.", "Together these used 19 vCPU-hours."]}}